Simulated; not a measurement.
{"guest": "Sn", "face": "NiAl(110)", "about": "Sn in place of Al, from the face inwards. That bears on whether it gathers at the face of a growing film of NiAl, or is buried in it. The face was cut from the crystal with a = 2.88 Å, with Al and Ni outermost.", "method": "Plane-wave PAW DFT in VASP 6.6.1, with its usual datasets at 450 eV. rev-vdW-DF2 made the structures, from the proposals of the learned potential PET-MAD. RPBE, BEEF-vdW and r²SCAN+rVV10 are single points on those, with all lengths scaled to each one's own lattice. The face is an ideal one, in a small cell with no other defect, and energies are electronic unless they say otherwise. The slab is Al36Ni36, 10.3 Å thick with its lowest 24 atoms held, in a cell of 0.70 nm² by 23.7 Å. Its k-mesh is 3×3 for structures and 4×4 shifted for energies, which are extrapolated from a Gaussian smearing of 0.2 eV, and have a dipole correction. The slab's runs have no spin, and each state was tested for a magnet from one start in rev-vdW-DF2. Against rev-vdW-DF2's, lengths are +1.3% in RPBE, +0.7% in BEEF-vdW, -0.7% in r²SCAN+rVV10. The guest is counted from solid α-Sn, and the atom that it replaces from solid Al, which needn't be in equilibrium with this compound.", "search": "One Al atom was replaced in each of 3 of its planes. At each site, PET-MAD relaxed 32 starts up to 1.5 Å off the site, and DFT the lowest one or two that stayed within 2.4 Å of it and left the other atoms on theirs. Any structure in which whole planes of the film had slid was set aside, even if lower, since these values are for the unfaulted film. The guest may be lower between the atoms, on top of the face, or where a neighbour has filled the site, none of which is sought here, and nor is any barrier.", "known_errors": ["Our check against measurements, mostly quoted ones, had only lone atoms in pure metals, with no halogen and only two on a lattice site. It added the interstitials' zero-point energies. For the deepest H's energy against the enthalpy of solution in the bulk, in 14 cases (H), rev-vdW-DF2 was off by a mean 0.11 eV (24% of their mean size), and by 21% in the changes between them, which met our mark. The first figure is 42% in RPBE, 52% in BEEF-vdW and 23% in r²SCAN+rVV10. For the face's state against the deepest, beside the enthalpy of segregation, in 15 cases (C, S, Si and H), rev-vdW-DF2 was off by a mean 0.29 eV (23% of their mean size), and by 56% in the changes between them, which missed our mark. The first figure is 25% in RPBE, 25% in BEEF-vdW and 30% in r²SCAN+rVV10. Those on a lattice site were off by 0.70 eV (50%) and 0.75 eV (79%), against measurements that we had marked beforehand as weak.", "In random samples, the differences between a case's states and tops moved by a mean 0.01 eV (1% of their mean size) and at most 0.10 eV, in 174 cases, with two more k-points each way in rev-vdW-DF2. Lone atoms' formation energies then moved by a mean 0.01 eV (1% of their mean size) and at most 0.14 eV, in 171 cases. The Bader charges' grid wasn't tested.", "Our DFT code, a second code with its own datasets, differed on the energies between states and tops by a mean 0.02 eV (1% of their mean size) and at most 0.14 eV, in 122 cases, and in r²SCAN+rVV10 by a mean 0.02 eV (1% of their mean size) and at most 0.15 eV, in 122 cases. It didn't repeat the formation energies.", "On lattice sites, a larger slab moved those differences in rev-vdW-DF2 by a mean 0.11 eV (13% of their mean size) and at most 0.53 eV, in 18 cases, and the formation energies by a mean 0.09 eV (5% of their mean size) and at most 0.59 eV, in 20 cases.", "Between the atoms, a larger slab moved those differences in rev-vdW-DF2 by a mean 0.08 eV (4% of their mean size) and at most 0.37 eV, in 9 cases, and the formation energies by a mean 0.05 eV (4% of their mean size) and at most 0.20 eV, in 9 cases.", "With three times the starts, on the same potential, 1 of 119 states and 1 of 15 tops were new or over 0.05 eV lower."], "sites": [{"site_under_the_outermost_atoms_Å": 0.0, "the_guest_lies": "in the site", "formation_energy_eV": {"rev-vdW-DF2": 0.03, "RPBE": 0.06, "BEEF-vdW": 0.03, "r²SCAN+rVV10": 0.05, "range": "0.03 eV, of values near zero", "signs": "too near zero to tell"}, "energy_over_that_at_4.2_Å_eV": {"rev-vdW-DF2": -1.57, "RPBE": -1.6, "BEEF-vdW": -1.65, "r²SCAN+rVV10": -1.64, "range": "0.08 eV, 5% of their mean size", "signs": "agree"}, "in_rev-vdW-DF2": {"move_off_the_site_Å": 0.45, "height_over_the_clean_face's_outermost_atoms_Å": 0.45, "nearest_neighbours_Å": {"Ni": [2.61, 2.61, 2.61, 2.61, 2.95, 2.95], "Al": [2.96, 2.96]}, "bader_charge_e": 0.18, "largest_move_of_a_film_atom_Å": 0.06, "it_and_its_neighbours_Å": "Sn 0.00 0.00 0.45; Ni -2.43 0.69 -0.19; Ni 2.43 -0.69 -0.19; Ni 1.46 2.07 -0.19; Ni -1.46 -2.07 -0.19; Ni -0.47 1.34 -2.13; Ni 0.47 -1.34 -2.13; Al -0.98 2.75 -0.04; Al 0.98 -2.75 -0.04"}}, {"site_under_the_outermost_atoms_Å": 2.1, "the_guest_lies": "in the site", "formation_energy_eV": {"rev-vdW-DF2": 1.54, "RPBE": 1.6, "BEEF-vdW": 1.61, "r²SCAN+rVV10": 1.67, "range": "0.13 eV, 8% of their mean size", "signs": "agree"}, "energy_over_that_at_4.2_Å_eV": {"rev-vdW-DF2": -0.05, "RPBE": -0.06, "BEEF-vdW": -0.06, "r²SCAN+rVV10": -0.02, "range": "0.04 eV, of values near zero", "signs": "too near zero to tell"}, "in_rev-vdW-DF2": {"move_off_the_site_Å": 0.05, "height_over_the_clean_face's_outermost_atoms_Å": -2.07, "nearest_neighbours_Å": {"Ni": [2.52, 2.52, 2.57, 2.57, 2.57, 2.57, 2.6, 2.6], "Al": [2.93, 2.93, 2.94, 2.94, 2.99, 2.99]}, "bader_charge_e": 0.17, "largest_move_of_a_film_atom_Å": 0.16, "it_and_its_neighbours_Å": "Sn 0.00 0.00 -2.07; Ni -0.51 1.46 -0.08; Ni 0.51 -1.46 -0.08; Ni 1.46 2.11 -2.12; Ni -1.46 -2.11 -2.12; Ni 2.47 -0.73 -2.12; Ni -2.47 0.73 -2.12; Ni -0.50 1.41 -4.20; Ni 0.50 -1.41 -4.20; Al -0.98 2.76 -2.09; Al 0.97 -2.76 -2.09; Al 1.94 0.68 -4.18; Al -1.94 -0.68 -4.18; Al 1.94 0.68 0.10; Al -1.94 -0.68 0.10"}}, {"site_under_the_outermost_atoms_Å": 4.2, "the_guest_lies": "in the site", "formation_energy_eV": {"rev-vdW-DF2": 1.59, "RPBE": 1.66, "BEEF-vdW": 1.68, "r²SCAN+rVV10": 1.69, "range": "0.10 eV, 6% of their mean size", "signs": "agree"}, "in_rev-vdW-DF2": {"move_off_the_site_Å": 0.03, "height_over_the_clean_face's_outermost_atoms_Å": -4.13, "nearest_neighbours_Å": {"Ni": [2.57, 2.57, 2.58, 2.58, 2.58, 2.58, 2.59, 2.59], "Al": [2.92, 2.92, 2.92, 2.92, 2.93, 2.93]}, "bader_charge_e": 0.1, "largest_move_of_a_film_atom_Å": 0.13, "it_and_its_neighbours_Å": "Sn 0.00 0.00 -4.13; Ni 1.46 2.12 -4.12; Ni -1.46 -2.12 -4.12; Ni 0.50 -1.42 -2.04; Ni 2.48 -0.72 -4.13; Ni -0.50 1.42 -2.04; Ni -2.48 0.72 -4.13; Ni -0.50 1.41 -6.25; Ni 0.50 -1.41 -6.25; Al 1.94 0.69 -6.21; Al -1.94 -0.69 -6.21; Al -0.98 2.75 -4.14; Al 0.98 -2.75 -4.14; Al 1.94 0.69 -2.05; Al -1.94 -0.69 -2.05"}}], "run_times": ["rev-vdW-DF2 single points on a crystal at several volumes in VASP, 3 runs (1 to 2 atoms): 364 to 444 s each on 16 vCPUs (AMD EPYC).", "RPBE single points on a crystal at several volumes in VASP, 3 runs (1 to 2 atoms): 19 to 39 s each on 16 vCPUs (AMD EPYC, Intel Xeon).", "BEEF-vdW single points on a crystal at several volumes in VASP, 3 runs (1 to 2 atoms): 347 to 406 s each on 16 vCPUs (AMD EPYC, Intel Xeon).", "r²SCAN+rVV10 single points on a crystal at several volumes in VASP, 3 runs (1 to 2 atoms): 86 to 303 s each on 16 vCPUs (AMD EPYC).", "a search with the learned potential PET-MAD, 4 runs (72 atoms): 45 to 54 s each on 16 vCPUs (AMD EPYC).", "rev-vdW-DF2 relaxation of a slab in VASP, with the learned potential PET-MAD choosing the steps, 5 runs (72 atoms): 588 to 1,444 s each on 16 vCPUs (AMD EPYC, Intel Xeon).", "rev-vdW-DF2 single point on a slab in VASP, with Bader's charges by critic2, 4 runs (72 atoms): 382 to 688 s each on 16 vCPUs (AMD EPYC, Intel Xeon).", "RPBE, BEEF-vdW and r²SCAN+rVV10 single points on a slab in VASP, 4 runs (72 atoms): 1,976 to 4,069 s each on 16 vCPUs (AMD EPYC).", "rev-vdW-DF2 test for spin in VASP, 4 runs (72 atoms): 1,270 to 2,689 s each on 16 vCPUs (AMD EPYC)."]}